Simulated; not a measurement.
{"formula": "K2Ca2PoO6", "space_group": "C2/m", "property": "refractive index and optical absorption", "method": {"name": "r²SCAN by independent particles, moved to HSE06's gap, without excitons, local fields, phonons or spin–orbit coupling", "program": "dft", "known_error": "In our tests on 54 crystals with direct gaps over 1.2 eV, it missed the refractive index measured below the gap by 3% on average, while Abbe numbers were about a quarter too high, and absorption near the edge was often only half the measured."}, "notes": ["If p, d or f levels of Po form a band edge, spin–orbit coupling mixes them, which can brighten a weak or forbidden transition, though not one that parity forbids, and can shrink the spread between polarisations.", "The onsets share the error of HSE06's gap. In our tests on 150 semiconductors to which it gave 1 to 4 eV, HSE06 missed the measured gap by 0.3 eV on average, and was up to about 1 eV too narrow in ionic ones.", "The remaining notes are on the crystal's structure and ground state.", "Nearly all the compounds of Po from which the hull is built are copies of like elements' compounds, so a missing competing phase is likelier than usual."], "caution": "The crystal's structure or ground state is in some doubt; see the notes after the results.", "structure": {"cell": {"a": 5.966, "b": 10.053, "c": 6.587, "beta": 108.15}, "sites": [["K", "4g", 0, 0.1742, 0], ["Ca", "4h", 0, 0.3365, 0.5], ["Po", "2c", 0, 0, 0.5], ["O", "4i", 0.2259, 0, 0.3183], ["O", "8j", 0.2065, 0.1507, 0.6797]], "relaxed_in": "r²SCAN", "starting_structure": "a guess, made by putting other elements into another crystal's structure, with its cell estimated from like compounds, by learned potentials and a fit to DFT's volumes"}, "values": {"refractive_index_at_long_wavelengths": 1.79, "electronic_permittivity": 3.21, "refractive_index_at_589_nm": 1.84, "refractive_index_at_589_nm_by_polarisation": {"nearly perpendicular to the ab plane": 1.78, "at 3° from a": 1.86, "along b": 1.88}, "birefringence_at_long_wavelengths": 0.084, "birefringence_at_589_nm": 0.098, "abbe_number": 20, "onset_of_direct_absorption_at_1_per_μm_eV": 3.65, "onset_above_band_gap_eV": 0.44, "onset_of_direct_absorption_at_10_per_μm_eV": 3.84, "direct_absorption_at_589_nm_per_μm": 0, "efficiency_of_an_ideal_solar_cell_0.5_μm_thick_by_direct_absorption_percent": 0.8}, "ground_state": {"method": "r²SCAN", "program": "dft", "energy_above_hull_meV_per_atom": 0, "magnetic_order": "none"}, "notes_on_the_results": {"notes": ["Every transition is moved up by 1.07 eV, which makes the least direct gap 3.45 eV, as in HSE06. The band gap in HSE06 is 3.21 eV, and without phonons nothing is absorbed between the two.", "The transition across r²SCAN's least direct gap, at Γ, is forbidden or nearly so: its Kane energy 2|p|²/m is under 0.01 eV. The first transition at that point whose mean Kane energy is 1 eV or more lies 0.30 eV higher.", "Some polarisation reaches 1 per μm at 3.56 eV, and at 3.71 eV all of them do, a spread of 0.14 eV. The first polarisation lies at 46° from a and the last along b, 90° apart.", "Up to 10 eV, the mean ε₂, smoothed by 0.1 eV, has peaks of 2.4 at 4.5 eV, 9.8 at 7.6 eV and 5.6 at 9.3 eV.", "The remaining notes are on the crystal's structure and ground state.", "Spin–orbit coupling narrows the gap in r²SCAN little, if at all. In our tests on such compounds of Pb, Bi or Po, that gap was typically 20 to 30% narrower than HSE06's, which may itself be too wide."]}, "run_times": {"this_property": ["HSE06 single point with band energies (11 atoms, 48 k-points, bands at 3 k-points): 26 s on 16 vCPUs (Intel Xeon).", "r²SCAN single point with independent-particle optics, 2 runs (11 atoms, 100 k-points): 9 s (1 k-point for the optics, 28 empty bands) and 6.2 min (49 empty bands, k·p interpolation between the k-points) on 4 vCPUs (AMD EPYC).", "Together these used 32 vCPU-minutes."]}}